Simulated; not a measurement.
{"formula": "ZrTaMo2", "space_group": "Imm2", "property": "Bader charges", "method": {"name": "r²SCAN, with Bader's analysis of the density", "program": "our DFT code", "known_error": "In our tests on over 100 crystals, our DFT code's and VASP's mean charges of an element differed by 0.01 e in the median, and by about 0.3 e at most, in perchlorates, where our DFT code's match a calculation with all the electrons."}, "notes": ["A Bader charge is not an oxidation state: in a salt it's usually smaller, and in an alloy it also counts how the atoms share the space.", "Our own script averages the atoms' charges, and gives any maximum of the density on a bond between two like atoms of a non-metal or metalloid to those atoms.", "Electrons between the atoms, as in an electride, count as an atom's unless the density has a maximum there.", "The values leave out spin–orbit coupling."], "structure": {"cell": {"a": 3.251, "b": 4.58, "c": 9.461}, "sites": [["Zr", "2a", 0, 0, 0], ["Ta", "2b", 0, 0.5, 0.2319], ["Mo", "2a", 0, 0, 0.4847], ["Mo", "2b", 0, 0.5, 0.7563]], "relaxed_in": "r²SCAN", "starting_structure": "a calculated one from the Alexandria database"}, "values": {"mean_charges_e": {"Zr": 1.14, "Ta": 0.23, "Mo": -0.68}, "mean_basin_volumes_Å3": {"Zr": 14.1, "Ta": 17.9, "Mo": 19.2}}, "ground_state": {"method": "r²SCAN", "program": "our DFT code", "energy_above_hull_meV_per_atom": 93, "magnetic_order": "none"}, "run_times": {"this_property": ["Our DFT code, r²SCAN single point with Bader charges (4 atoms, 3,000 k-points): 52 s on 4 vCPUs (Intel Xeon)."]}}